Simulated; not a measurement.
{"formula": "K2S2O5", "space_group": "P2_1/m", "property": "effective masses", "method": {"name": "r²SCAN without spin–orbit coupling or phonons, as the bare bands' conductivity masses, averaged over each edge's carriers at 300 K", "program": "The DFT code and BoltzTraP2 26.3.1", "known_error": "We have no test on bands as narrow as its holes', whose masses depend strongly on the functional, and whose real carriers often hop as small polarons, while in our tests the electrons' masses of 12 semiconductors were 8% off HSE06's."}, "notes": ["A carrier's mass is the harmonic mean over directions.", "The distance to the next band is the least at one k-point, among the states within 0.1 eV of the edge.", "A density-of-states mass gives the effective density of states at 300 K, and can lie under the conductivity mass where a band isn't parabolic.", "Coordinates of k are in the reciprocal axes of the conventional cell.", "The remaining notes are on the crystal's structure and ground state.", "The gap in r²SCAN is typically 20 to 30% too narrow, by our tests."], "caution": "The crystal's structure or ground state is in some doubt; see the notes after the results.", "values": {"electron_mass_mₑ": 2.6, "electron_masses_by_direction_mₑ": {"at 10° from the normal to the bc plane": 1.8, "along b": 2.8, "at 10° from c": 4.7}, "electron_density_of_states_mass_mₑ": 2.5, "effective_density_of_conduction_states_at_300_K_per_cm3": 1e+20, "conduction_bottom_at": "Γ", "distance_to_the_next_conduction_band_eV": 0.13, "hole_mass_mₑ": 10, "hole_masses_by_direction_mₑ": {"along b": 7.9, "at 12° from c": 8.2, "at 12° from the normal to the bc plane": 22}, "hole_density_of_states_mass_mₑ": 8.0, "effective_density_of_valence_states_at_300_K_per_cm3": 5.7e+20, "valence_top_at": "zone-boundary point k = (0.5, 0, 0)", "distance_to_the_next_valence_band_eV": 0.03}, "structure": {"cell": {"a": 6.989, "b": 6.154, "c": 7.522, "beta": 102.31}, "sites": [["K", "2e", 0.143, 0.25, 0.1706], ["K", "2e", 0.7144, 0.25, 0.4305], ["S", "2e", 0.1986, 0.25, 0.7384], ["S", "2e", 0.5292, 0.25, 0.8245], ["O", "2e", 0.1471, 0.25, 0.538], ["O", "4f", 0.1334, 0.0512, 0.8176], ["O", "4f", 0.4264, 0.5505, 0.2736]], "relaxed_in": "r²SCAN", "starting_structure": "a measured one from the Crystallography Open Database"}, "ground_state": {"method": "r²SCAN", "program": "dft", "energy_above_hull_meV_per_atom": 104, "magnetic_order": "none"}, "notes_on_the_results": {"notes": ["The remaining notes are on the crystal's structure and ground state.", "Learned potentials relaxed some other structures of this formula and put them higher, and DFT didn't calculate them, so one may still be lower."]}, "run_times": {"this_property": ["r²SCAN single point with band energies, 5 runs (18 atoms, 36 k-points): from 10 s (bands at 55 k-points) to 25 s (bands at 320 k-points) on 16 vCPUs (AMD EPYC), summing to 75 s.", "BoltzTraP2, band interpolation and Boltzmann transport (18 atoms, 4 bands, 385 irreducible k-points): 4 s on 4 vCPUs (Intel Xeon).", "Together these used 20 vCPU-minutes."]}}